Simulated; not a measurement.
{"formula": "KAgBiCl5", "space_group": "C2/c", "property": "effective masses", "method": {"name": "r²SCAN+rVV10 without spin–orbit coupling or phonons, as the bare bands' conductivity masses, averaged over each edge's carriers at 300 K", "program": "The DFT code and BoltzTraP2 26.3.1"}, "notes": ["A carrier's mass is the harmonic mean over directions.", "The distance to the next band is the least at one k-point, among the states within 0.1 eV of the edge.", "Spin–orbit coupling on its heavy atoms can change the masses markedly.", "Coordinates of k are in the reciprocal axes of the conventional cell.", "The remaining notes are on the crystal's structure and ground state.", "r²SCAN+rVV10 puts Cu's and Ag's filled d levels too high, so such a compound's gap is typically 1 to 2 eV too narrow, and can close.", "With spin–orbit coupling a gap in r²SCAN+rVV10 is usually too narrow, so it needn't be nearer the real one than the gap without."], "caution": "Some of these results are doubtful; see the notes after them.", "values": {"electron_mass_mₑ": 1.1, "electron_masses_by_direction_mₑ": {"along c": 0.4, "normal to the bc plane": 10, "along b": 43}, "electron_density_of_states_mass_mₑ": 4.6, "effective_density_of_conduction_states_at_300_K_per_cm3": 2.4e+20, "conduction_bottom_at": "near k = (0.61, 0.05, 0)", "distance_to_the_next_conduction_band_eV": 0.29, "hole_mass_mₑ": 3.9, "hole_masses_by_direction_mₑ": {"at 12° from the normal to the bc plane": 1.9, "along b": 6.0, "at 12° from c": 16}, "hole_density_of_states_mass_mₑ": 6.2, "effective_density_of_valence_states_at_300_K_per_cm3": 3.9e+20, "valence_top_at": "near k = (0.59, 0, −0.22)", "distance_to_the_next_valence_band_eV": 0.02}, "structure": {"cell": {"a": 8.41, "b": 12.193, "c": 9.644, "beta": 107.45}, "sites": [["K", "4e", 0, 0.3692, 0.25], ["Ag", "4e", 0, 0.6707, 0.25], ["Bi", "4a", 0, 0, 0], ["Cl", "4e", 0, 0.1047, 0.25], ["Cl", "8f", 0.1339, 0.1916, 0.6177], ["Cl", "8f", 0.1817, 0.4341, 0.9706]], "relaxed_in": "r²SCAN+rVV10", "starting_structure": "a calculated one from the Alexandria database"}, "ground_state": {"method": "r²SCAN+rVV10", "program": "dft", "energy_above_hull_meV_per_atom": 54, "magnetic_order": "none"}, "notes_on_the_results": {"on_the_method": {"known_error": "We have no test on bands as narrow as its holes', whose masses depend strongly on the functional, and whose real carriers often hop as small polarons."}}, "run_times": {"this_property": ["r²SCAN+rVV10 single point with band energies, 6 runs (16 atoms, 3×3×3 k-mesh): from 7 s (bands at 22 k-points) to 62 s (bands at 320 k-points) on 16 vCPUs, summing to 3.1 min.", "r²SCAN+rVV10 single point with band energies (16 atoms, 3×3×3 k-mesh, bands at 1 k-point): 16 s on 4 vCPUs (Intel Xeon).", "BoltzTraP2, band interpolation and Boltzmann transport (16 atoms, 7 bands, 546 irreducible k-points): 15 s on 4 vCPUs (AMD EPYC).", "Together these used 52 vCPU-minutes."]}}